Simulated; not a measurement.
{"formula": "TaCoSn", "space_group": "F-43m", "property": "large polarons", "method": {"name": "r²SCAN, by Fröhlich's model and Feynman's solution of it, from the band masses, the Born charges and the vibrations at Γ", "program": "dft", "known_error": "In our tests on six simple semiconductors and halides, the electrons' coupling lay within 20% of the value that follows from measurements in five (listed by Devreese, arXiv:cond-mat/0004497) and was half of it in CuCl (whose measured phonon we took from memory), and holes, edges of d or f bands and compounds of Pb, Bi or Po weren't tested."}, "notes": ["Spin–orbit coupling is left out. Where the edge is made of the p, d or f levels of Ta or Sn, it can change a mass severalfold, and the other values change with the mass.", "Masses are in electron masses, at the polar phonons' energy from each band edge, and α is the Fröhlich coupling. The model leaves out short-range forces, which can trap a carrier whatever its α.", "The remaining notes are on the crystal's structure and ground state.", "In an intermetallic compound, boride, carbide or silicide of a transition metal, the gap in r²SCAN can be too wide as well as too narrow."], "caution": "Some of these results are doubtful; see the notes after them.", "values": {"electron_frohlich_coupling": 0.377, "electron_polaron_binding_meV": 14, "electron_polaron_mass_m_e": 1.3, "hole_frohlich_coupling": 0.38, "hole_polaron_binding_meV": 15, "hole_polaron_mass_m_e": 1.4, "mean_longitudinal_polar_phonon_meV": 38}, "structure": {"cell": {"a": 5.919}, "sites": [["Ta", "4a", 0, 0, 0], ["Co", "4c", 0.25, 0.25, 0.25], ["Sn", "4b", 0.5, 0.5, 0.5]], "relaxed_in": "r²SCAN", "starting_structure": "a calculated one from the Materials Cloud three-dimensional crystals database, as copied in the data set Massive Atomic Diversity"}, "ground_state": {"method": "r²SCAN", "program": "dft", "energy_above_hull_meV_per_atom": 0, "magnetic_order": "none"}, "notes_on_the_results": {"notes": ["ε∞ is 19.37 and ε₀ is 29.5, and 1/ε∞ − 1/ε₀, as a mean over directions, is 0.0177. The longitudinal polar modes that screen most lie at about 39 meV.", "Electrons, at X: the conductivity mass is 1.2, and α uses ⟨√m⟩² = 1.3. Summed over the polar modes, α is 0.38, and with a mean phonon of 38 meV the length √(ħ/2mω) is 8.9 Å. The polaron is bound by 14.4 meV, and its mass is 1.3.", "Holes, at L: the conductivity mass is 1.3, and α uses ⟨√m⟩² = 1.3, over 2 bands. Summed over the polar modes, α is 0.38, and with a mean phonon of 38 meV the length √(ħ/2mω) is 8.8 Å. The polaron is bound by 14.6 meV, and its mass is 1.4. By direction and band, the masses run from about 0.77 to 2.5 or more, so one mass stands for them only roughly. Another valley, 0.09 eV further from the gap, is left out.", "With so narrow a calculated gap, ε∞ and a light band's mass can be far off, and the polarons' values with them."]}, "run_times": {"this_property": ["r²SCAN DFPT Γ-point phonons, permittivity and Born charges with their ground state (3 atoms, 7×7×7 k-mesh, 8×8×8 k-mesh for the field's response in a reduced basis): 69 s on 4 vCPUs (AMD EPYC).", "r²SCAN single point with band energies, 5 runs (3 atoms, 6×6×6 k-mesh): from 2 s (bands at 7 k-points) to 3 s (bands at 35 k-points) on 4 vCPUs (AMD EPYC), summing to 12 s.", "Together these used 5.4 vCPU-minutes."]}}